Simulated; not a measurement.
{"step": "Si3H8* + I* → SiH3SiH2SiH2* + HI*", "covered_by": "I*, 8 in the cell, or 5.2 a nm²", "face": "NbSi₂(10-12)", "about": "Part of a network of reactions for the thermal atomic layer deposition of NbSi2 on itself. The slab was cut from the crystal at rev-vdW-DF2's lattice (a = 4.810, c = 6.607 Å), and is 7.6 Å thick, with its lowest 52% of atoms held and Si outermost. In rev-vdW-DF2 it had the lowest surface energy, by only 1 to 3%, of 24 endings of 6 low-index faces that aren't polar, each in its smallest cell, at chemical potentials midway between those of the film's equilibria with its two neighbouring solids. In rev-vdW-DF2's tests of this slab with Cl, CO and an adatom, a finer k-mesh than the energies' moved an energy of adsorption by up to 0.006 eV (0.5%), a wider cell (where the site was the same) by 0.01 eV (1.0%), and more held layers by 0.03 eV (2.5%), where the percentages are of those energies' mean size.", "method": "Plane-wave PAW DFT in our DFT code. rev-vdW-DF2 made the structures and vibrations, from starts that learned potentials proposed, and r²SCAN+rVV10, optB88-vdW and RPBE are single points on those structures. optB88-vdW is close kin to rev-vdW-DF2, so their agreement shows little. RPBE has no dispersion, so it binds large fragments too weakly, to the slab and to each other. A star marks what is adsorbed. Energies are electronic, with no zero-point energy unless they say so. PET-MAD ran with D3 dispersion. The slab is Nb27Si60, with its lowest 45 atoms held, in a cell of 1.53 nm² by 27.5 Å, with a dipole correction. Its k-mesh is 2×2 shifted for structures and 3×3 shifted for energies, which are extrapolated from a Gaussian smearing of 0.2 eV. Each energy had a search for lower electronic states. rev-vdW-DF2's also tested for a magnet, and the other methods have spin only where it found one. In a bond or a structure the slab's atoms are marked (s) and the layer's (l), and z is from the slab's highest atom under the layer alone. Atoms count as bonded within 1.22 times the sum of their covalent radii plus 0.1 Å, and hollows of different stacking aren't told apart. Wavenumbers are with the slab held still, so by the reduced mass the stretch of a bond to one of its atoms is too low, by up to about half where that atom is much the lighter. The layer is held still too, so the stretch of a heavy atom's bond to one of its light atoms can be several times too low. The layer's copies are spectators, and whatever the equation names is added to them. Every structure has that same count, which stay whole on the slab but are arranged anew, and its energy is taken against the layer alone, as its own search arranged it, which needn't be the lowest way. What is added can squeeze the spectators into the rest of a small cell, which can cost more than on a wide face at this coverage. Only a metal atom that is added, bare or in a complex, may bond to spectators, and not if one of its ligands is their like. Any other bond to one counts as another species, and so as another step. Whether such a layer would form, or last at a process's temperature, isn't tested here. Each reactant and product is at its lowest found, in a cell of its own with the whole layer. But Si3H8* was sought by landing the free molecule, so a lower form may lie behind a barrier. A path may pass through such a form, and the values still count from the given one.", "the_layer_alone_in_rev-vdW-DF2": {"copies_by_their_bonds": {"I to 1 Nb and 1 Si": 6, "I to 1 Si": 2}}, "search": "The learned potential PET-MAD began 18 scans and 40 guesses with the bonds half made, tried tops in 112 further arrangements of the spectators, and refined the lowest. DFT tried 1 of its lowest paths, and a lower one may exist. Moves between sites, of the spectators too, are taken to be faster than the step.", "known_errors": ["Against 15 barriers of small molecules on Ru, Rh, Ir and NiAl, derived from measurements (three are those of functionals that match molecular beams, one of them RPBE), the mean absolute error was 0.41 eV (46% of the mean size) in rev-vdW-DF2, 0.50 (55%) in r²SCAN+rVV10, 0.35 (39%) in optB88-vdW and 0.16 (18%) in RPBE. On average rev-vdW-DF2 put the 7 from the gas 0.56 eV (77%) too low, the 5 splittings on the surface 0.29 eV (31%) too low and the 3 recombinations 0.28 eV (22%) too high. In rev-vdW-DF2, 29 differences between them of over 0.2 eV (0.87 on average) were 58% off, and 86% had the right sign. So rev-vdW-DF2 missed our pass mark (0.2 eV and 25%, with differences under 50% off and 85% right in sign). RPBE met it. Trends between faces are barely tested. No measured case had a halogen, a precursor or a large ligand, or was on Mo or a silicide.", "That check is of clean faces. Among spectators only two values were checked, water's binding among O on Ru and CO's barrier to burning among O on Rh (with 0.44 of a layer, against the measured 0.5), and the mean absolute error was 0.18 eV (20% of the mean size) in rev-vdW-DF2, 0.33 (37%) in r²SCAN+rVV10, 0.18 (21%) in optB88-vdW and 0.27 (30%) in RPBE. These are too few for a pass.", "A lower arrangement may exist. A fragment that is no step's reactant has seldom had such a start.", "Of 161 random states and tops on covered faces, a search twice as long from another seed found one lower by over 0.1 eV for 29 (18%), by 1.12 eV at most, and only a higher one for 25. It found one for 1 of the 2 that had none.", "In 14 random cases with no spin in the narrower cells, VASP's r²SCAN+rVV10 gave the saddles' heights over their two ends within 0.008 eV of this program's on average (1.0% of their mean size), and 0.04 eV at worst."], "outcome": "The top is a saddle that was converged on DFT's forces, with a negative curvature along its mode. DFT relaxations from its two sides gave the structures before and after it. Those could stop at 0.05 eV/Å, so either may be a shelf and no true minimum.", "top_above_the_reactants_eV": {"covered": {"rev-vdW-DF2": 1.9, "r²SCAN+rVV10": 2.0, "optB88-vdW": 2.0, "RPBE": 1.89, "range": "0.11 eV, 6% of their mean size (0.10 eV without RPBE)"}, "clean": {"rev-vdW-DF2": 1.49, "r²SCAN+rVV10": 1.56, "optB88-vdW": 1.24, "RPBE": 1.42}}, "top_above_the_products_eV": {"covered": {"rev-vdW-DF2": 1.4, "r²SCAN+rVV10": 1.46, "optB88-vdW": 1.4, "RPBE": 1.47, "range": "0.07 eV, 5% of their mean size (0.06 eV without RPBE)"}, "clean": {"rev-vdW-DF2": 0.5, "r²SCAN+rVV10": 0.5, "optB88-vdW": 0.41, "RPBE": 0.59}}, "reaction_energy_eV": {"covered": {"rev-vdW-DF2": 0.5, "r²SCAN+rVV10": 0.54, "optB88-vdW": 0.6, "RPBE": 0.42, "range": "0.18 eV, 35% of their mean size (0.10 eV without RPBE)", "signs": "agree"}, "clean": {"rev-vdW-DF2": 0.98, "r²SCAN+rVV10": 1.06, "optB88-vdW": 0.83, "RPBE": 0.84}}, "rise_of_the_top_from_the_clean_face_eV": {"rev-vdW-DF2": 1.66, "r²SCAN+rVV10": 1.81, "optB88-vdW": 1.38, "RPBE": 1.52, "range": "0.43 eV, 27% of their mean size (0.43 eV without RPBE)", "signs": "agree"}, "rates": {"about": "By transition-state theory, at kT/h over the highest in free energy of the top and the two sides, with no tunnelling, diffusion or count of equivalent paths. Where two fragments meet, a constant is per site, and is to be multiplied by both coverages. The adsorbate's atoms vibrate harmonically on a rigid slab, with imaginary modes and those under 50 cm⁻¹ raised to that, which understates the entropy of what is loosely bound. They leave out the layer's own vibrations and the entropy of its arrangements.", "°C": [200, 300, 400], "forward": {"rev-vdW-DF2_zero_point_change_to_the_top_eV": -0.08, "rev-vdW-DF2_prefactor_over_the_top_at_300_°C_per_s": "6.3e+11", "log10_rate_constant_per_s": {"rev-vdW-DF2": [-7.6, -4.2, -1.8], "r²SCAN+rVV10": [-8.6, -5.0, -2.5], "optB88-vdW": [-8.6, -5.0, -2.5], "RPBE": [-7.4, -4.1, -1.7], "range": [1.2, 0.9, 0.8], "range_without_RPBE": [1.0, 0.8, 0.7]}}, "backward": {"rev-vdW-DF2_zero_point_change_to_the_top_eV": -0.03, "rev-vdW-DF2_prefactor_over_the_top_at_300_°C_per_s": "9.5e+12", "log10_rate_constant_per_s": {"rev-vdW-DF2": [-1.7, 0.9, 2.8], "r²SCAN+rVV10": [-2.2, 0.5, 2.4], "optB88-vdW": [-1.6, 1.0, 2.8], "RPBE": [-2.3, 0.4, 2.3], "range": [0.7, 0.6, 0.5], "range_without_RPBE": [0.6, 0.5, 0.4]}}}, "in_rev-vdW-DF2": {"apart": {"Si3H8*": "it lies clear of the slab", "I*": "I to 1 Si", "HI*": "I to 1 Si", "SiH3SiH2SiH2*": "Si to 1 Nb and 1 Si; H to 1 Nb"}, "along_the_path": {"before": {"eV_against_the_top_on_the_structures_mesh": -0.52, "parting_Si8–H10_Å": 1.55, "forming_H10–I12_Å": 3.55, "bonded": "no bond to the slab"}, "top": {"eV_against_the_top_on_the_structures_mesh": 0.0, "parting_Si8–H10_Å": 1.75, "forming_H10–I12_Å": 2.01, "bonded": "Si to 1 Si"}, "after": {"eV_against_the_top_on_the_structures_mesh": -0.85, "parting_Si8–H10_Å": 3.0, "forming_H10–I12_Å": 1.64, "bonded": "Si to 1 Si"}}, "at_the_top": {"bonds_to_the_slab_Å": {"Si8–Si(s)": [2.63]}, "own_bonds_Å": {"Si1–H2": 1.49, "Si1–H3": 1.5, "Si1–H4": 1.5, "Si1–Si5": 2.35, "Si5–H6": 1.49, "Si5–H7": 1.5, "Si5–Si8": 2.37, "Si8–H9": 1.49, "Si8–H10": 1.75, "Si8–H11": 1.5, "H10–I12": 2.01}, "bader_charge_e": -0.3, "bader_charges_e": {"Si1": 1.9, "Si5": 1.36, "Si8": 1.45, "I12": -0.29}, "work_function_eV": {"the_layer_alone": 4.75, "with_it": 5.09}, "wavenumbers_cm-1": "576i 25 40 44 47 74 84 94 119 182 196 207 337 371 432 443 475 484 552 644 658 675 733 844 865 880 916 919 1076 2073 2129 2131 2143 2146 2152 2165", "to_the_nearest_spectators_Å": ["H11–I(l) 2.86", "I12–I(l) 3.58", "Si5–I(l) 3.86"], "structure_Å": "Si1 0.00 0.00 5.03; H2 1.09 1.02 5.07; H3 -0.64 -0.06 6.38; H4 -1.03 0.46 4.05; Si5 0.85 -2.13 4.50; H6 -0.27 -3.12 4.60; H7 1.87 -2.47 5.53; Si8 1.88 -2.30 2.38; H9 3.36 -2.45 2.51; H10 1.60 -4.01 2.12; H11 1.65 -1.03 1.62; I12 2.14 -5.38 3.48; Si(s) 1.13 -3.12 0.00; I(l) 1.20 1.80 1.77; I(l) 2.09 -8.23 1.31; I(l) -1.95 -2.07 1.84"}}, "notes": ["Si3H8* is bound differently on the clean face (Si to 2 Nb and 1 Si (×2); H to 1 Nb (×4); Si to 1 Si), so the two faces' values are of unlike states.", "The clean face's top is no saddle."], "doubts": ["Some of these results are doubtful; see the notes after them."], "notes_on_the_results": {"doubts": ["In rev-vdW-DF2 2 of 5 starts of Si3H8* didn't stay as they were. The lowest of those became SiH3SiH2SiH2* + H*, 0.10 eV below the given state, which may be short-lived.", "In rev-vdW-DF2 2 of 5 starts of Si3H8* on the clean face didn't stay as they were. The lowest of those became SiH3SiH2* + SiH2* + H*, 0.49 eV below the given state, which may be short-lived.", "On PET-MAD 33 of 112 starts of Si3H8* on the clean face broke up, so it may split as it lands. Its state is only the lowest that stayed whole.", "In rev-vdW-DF2 2 of 6 starts of SiH3SiH2SiH2* on the clean face didn't stay as they were. The lowest of those became SiH2SiH2* + SiH3*, 0.62 eV below the given state, which may be short-lived.", "The top, with the layer, moves an atom of the slab by about 0.83 Å, so it doesn't simply lie on the face as that was cut."]}, "run_times": ["a search for a fragment's layers with the learned potential PET-MAD (103 atoms): 1,825 s on 16 vCPUs (AMD EPYC).", "anneals by molecular dynamics, and relaxations with a learned potential, and not DFT (95 atoms): 102 s on one shared H100.", "relaxations with a learned potential, and not DFT (95 atoms): 1 s on one shared H100.", "rev-vdW-DF2 relaxation of a slab in our DFT code, 5 runs (95 atoms): 69 to 130 s each on 16 vCPUs (AMD EPYC).", "rev-vdW-DF2 single point on a slab in our DFT code, with a search for lower electronic states, 4 runs (95 to 107 atoms): 45 to 459 s each on 16 vCPUs (AMD EPYC, Intel Xeon).", "a search for a fragment's poses with the learned potential PET-MAD (98 atoms): 1,390 s on 16 vCPUs (AMD EPYC).", "a search for a step's saddles with the learned potential PET-MAD, 2 runs (99 to 107 atoms): 2,651 to 3,269 s each on 16 vCPUs (AMD EPYC).", "a search for a fragment's poses among spectators with the learned potential PET-MAD (106 atoms): 1,109 s on 16 vCPUs (AMD EPYC).", "rev-vdW-DF2 search for a saddle and its ends in our DFT code, with the learned potential PET-MAD choosing the steps (107 atoms): 660 s on 16 vCPUs (AMD EPYC).", "r²SCAN+rVV10 single point on a slab in our DFT code, with a search for lower electronic states, 2 runs (95 to 107 atoms): 211 to 233 s each on 16 vCPUs (AMD EPYC, Intel Xeon).", "optB88-vdW single point on a slab in our DFT code, with a search for lower electronic states, 2 runs (95 to 107 atoms): 77 to 163 s each on 16 vCPUs (AMD EPYC, Intel Xeon).", "RPBE single point on a slab in our DFT code, with a search for lower electronic states, 2 runs (95 to 107 atoms): 67 to 89 s each on 16 vCPUs (Intel Xeon).", "rev-vdW-DF2 force constants of an adsorbate by finite differences in our DFT code, 2 runs (107 atoms): 796 to 817 s each on 16 vCPUs (Intel Xeon)."]}